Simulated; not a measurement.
{"title": "BH₂* → BH* + H*, at two neighbouring top atoms (C–BH₂ and bare C) on otherwise H-covered 4H-SiC(000-1)", "sort": "decomposition of an adsorbed fragment", "process": "epitaxy on 4H-SiC from the vapour, or its doping, pretreatment or contamination", "equation": "BH₂* → BH* + H*", "surface": "H-covered 4H-SiC(000-1): the face that ends in C. Each dangling bond bears H, except at the reacting site. The site is two neighbouring top atoms (C and C), of which the first bears BH₂ and the second nothing. What it costs to uncover a site isn't counted. In the equation, * marks a group on the surface.", "series": [{"series": "decomposition of an adsorbed fragment, as the reaction changes (crystal: 4H-SiC; face: (000-1); cover of the other sites: H; site: two neighbouring top atoms; other atom's group: nothing)", "what_changes": "the reaction", "here": "BH₂* → BH* + H*, at two neighbouring top atoms (C–BH₂ and bare C)"}, {"series": "decomposition of an adsorbed fragment, as the face changes (reaction: BH₂* → BH* + H*; crystal: 4H-SiC; cover of the other sites: H; other atom's group: nothing)", "what_changes": "the face", "here": "(000-1), at two neighbouring top atoms (C–BH₂ and bare C)"}], "method": {"slab": "The slab has 8 atomic layers, and was built at the bulk's r²SCAN+rVV10 lattice constants. Its lowest two layers are held, as is the underside's ending of H. The top's reconstruction and cover were chosen, and weren't tested against others. For this record DFT relaxed all but the 36 held atoms of the slab's 121 (BSi₄₈C₄₈H₂₄), in a periodic cell of 10.65 by 10.65 Å at 120° (0.98 nm²) that is 25 Å high.", "dft": "Plane-wave PAW DFT in our DFT code, with a cutoff of 510 eV (around which the plane waves fade out), a 2×2 mesh of k-points shifted from Γ by 0.5 and 0.5 of a step, Gaussian smearing of 0.02 eV and a dipole correction. Structures were converged on r²SCAN+rVV10's own forces, to 0.03 eV/Å unless a doubt says otherwise, by our optimiser, in which a learned potential only chooses the next point. Each energy is then a single point with a search for lower electronic states, magnetic ones included. The values in HSE06-D3(BJ), rev-vdW-DF2, RPBE and ωB97M-V are such single points on r²SCAN+rVV10's structures, and not those methods' own minima or saddles. RPBE has no dispersion term, so can put a state that dispersion binds, as it does a large adsorbed molecule, far too high.", "search": "Paths were searched with the potential PET-MAD (PET-MAD-S 1.6, learned from r²SCAN without spin), with D3(BJ) added. From 1 choice of reacting atoms it relaxed 97 poses with the bonds half made, tried to climb from 3 of them to saddles, and drove the bonds from 10 other starts, and found 13 paths, repeats included. One of the lowest paths was then tried in DFT. Each saddle has a negative curvature in DFT, and was followed down on both sides. A lower path, or another reaction altogether, may exist.", "clusters": "A value “on a cluster” is the slab's in ωB97M-V, plus the named method's less ωB97M-V's on C4H16BSi3, which is cut from each structure around the reacting atoms, with H on its 13 cut bonds. A gas is its own cluster. Those runs are our DFT code's, all-electron and scalar-relativistic, with the functionals in x2c-TZVPPall with added diffuse functions, and with no counterpoise correction. CCSD(T) is on restricted Hartree–Fock orbitals, with a frozen core and frozen natural orbitals, in x2c-TZVPPall, and MP2 adds the step to x2c-QZVPPall with diffuse functions, without extrapolating. Whatever the cluster leaves out, such as most of a molecule's binding by dispersion, stays the hybrid's. As a test of the cut, the change from r²SCAN+rVV10 to ωB97M-V in the barrier differs by 0.02 eV between cluster and slab, or 2% of that value.", "zero_point_terms": "They are harmonic, from the vibrations of 8 atoms at and around the reacting bonds, with all the others held. Each is for r²SCAN+rVV10's own states, and needn't suit a method whose value is between others.", "warnings": "The optimiser's points go through the program's interface for dynamics, which can warn of a trajectory's energy whenever the search jumps to an unrelated structure. A real change of electronic state at a given structure shows against its single point, and is then listed as a doubt."}, "known_errors": ["This sort of step missed our check against measurements. Against a barrier that we estimated from the measured lifetime of SiH₃ on Si(001) and an assumed prefactor, with zero-point terms added and the lowest of our mechanisms, r²SCAN+rVV10 was 0.34 eV too low (36% of its size). On the same structures the error was 0.34 eV (37%) in HSE06-D3(BJ), 0.53 eV (56%) in rev-vdW-DF2, 0.40 eV (43%) in RPBE.", "In 94 random steps of this kind, a second search with two to four times the tries found a path more than 0.1 eV lower, or one with no barrier, in 6, where barriers averaged 1.0 eV. Six slower ones hadn't ended, and neither search can find a mechanism that wasn't among its routes.", "On our structures, mostly of non-metals, VASP's single points repeated 133 of r²SCAN+rVV10's barriers to 0.008 eV on average (1% of their mean size), and 159 reaction energies to 0.012 eV (1%). A finer k-mesh moved such values by under 0.01 eV on average (under 1%), and by 0.17 eV at most.", "Energies are electronic ones, extrapolated to no smearing, with no zero-point, thermal or entropy terms and no spin–orbit coupling. They hold for this slab and coverage, and the slab's size wasn't varied for this case."], "reacting_bonds": {"site_and_mechanism": "the group's H moves to a surface C atom that is two bonds from its site", "bonds_to_form": ["H121–C1"], "bonds_to_break": ["B119–H121"]}, "outcome": "One saddle was found on the path.", "values": [{"quantity": "barrier", "definition": "The energy of the saddle less that of the surface before the step.", "eV": {"r²SCAN+rVV10": 1.12, "CCSD(T) on a cluster": 1.26, "HSE06-D3(BJ)": 1.11, "rev-vdW-DF2": 1.01, "RPBE": 1.04, "ωB97M-V": 1.28}, "agreement": "The slab's 4 methods with dispersion span 0.27 eV, or 24% of r²SCAN+rVV10's value.", "zero_point_term_to_add_eV": {"r²SCAN+rVV10": -0.12}}, {"quantity": "reverse barrier", "definition": "The energy of the saddle less that of the path's end.", "eV": {"r²SCAN+rVV10": 1.15, "CCSD(T) on a cluster": 1.33, "HSE06-D3(BJ)": 1.18, "rev-vdW-DF2": 1.02, "RPBE": 1.02, "ωB97M-V": 1.3}, "agreement": "The slab's 4 methods with dispersion span 0.28 eV, or 24% of r²SCAN+rVV10's value.", "zero_point_term_to_add_eV": {"r²SCAN+rVV10": -0.12}}, {"quantity": "reaction energy", "definition": "The energy of the path's end less that of the surface before the step. It's negative where the step releases energy. The product is the minimum in which this path ends, and may not be the lowest.", "eV": {"r²SCAN+rVV10": -0.03, "CCSD(T) on a cluster": -0.07, "HSE06-D3(BJ)": -0.07, "rev-vdW-DF2": -0.01, "RPBE": 0.02, "ωB97M-V": -0.02}, "agreement": "The slab's 4 methods with dispersion agree on the sign, and span 0.06 eV.", "zero_point_term_to_add_eV": {"r²SCAN+rVV10": 0.0}}], "rate_constants": {"about": "log₁₀ of rates in s⁻¹ over one saddle at one site, by harmonic transition-state theory. Each takes its method's energies, and r²SCAN+rVV10's quantum vibrations of the atoms that the zero-point terms cover, with those under 50 cm⁻¹ raised to that. The spread is that of the methods with dispersion. It isn't the whole error, since tunnelling, other paths, anharmonic motion and the other atoms' entropy are left out. None is given where a barrier is too low for the theory, or from a molecule that the method binds by under 3kT. They haven't been checked against measurements, and aren't rates of growth or etching.", "tables": [{"of": "From the surface before the step over the saddle.", "rates": [{"celsius": 1100, "log10_per_second": {"r²SCAN+rVV10": 9.1, "CCSD(T) on a cluster": 8.6, "HSE06-D3(BJ)": 9.2, "rev-vdW-DF2": 9.5, "RPBE": 9.4, "ωB97M-V": 8.6}, "spread_in_decades": 0.9}, {"celsius": 1350, "log10_per_second": {"r²SCAN+rVV10": 9.7, "CCSD(T) on a cluster": 9.3, "HSE06-D3(BJ)": 9.8, "rev-vdW-DF2": 10.1, "RPBE": 10.0, "ωB97M-V": 9.3}, "spread_in_decades": 0.8}, {"celsius": 1600, "log10_per_second": {"r²SCAN+rVV10": 10.2, "CCSD(T) on a cluster": 9.8, "HSE06-D3(BJ)": 10.2, "rev-vdW-DF2": 10.5, "RPBE": 10.4, "ωB97M-V": 9.8}, "spread_in_decades": 0.7}]}, {"of": "Backwards from the path's end over the saddle.", "rates": [{"celsius": 1100, "log10_per_second": {"r²SCAN+rVV10": 9.1, "CCSD(T) on a cluster": 8.4, "HSE06-D3(BJ)": 9.0, "rev-vdW-DF2": 9.6, "RPBE": 9.6, "ωB97M-V": 8.6}, "spread_in_decades": 1.2}, {"celsius": 1350, "log10_per_second": {"r²SCAN+rVV10": 9.7, "CCSD(T) on a cluster": 9.2, "HSE06-D3(BJ)": 9.6, "rev-vdW-DF2": 10.1, "RPBE": 10.1, "ωB97M-V": 9.3}, "spread_in_decades": 0.9}, {"celsius": 1600, "log10_per_second": {"r²SCAN+rVV10": 10.2, "CCSD(T) on a cluster": 9.7, "HSE06-D3(BJ)": 10.1, "rev-vdW-DF2": 10.5, "RPBE": 10.5, "ωB97M-V": 9.8}, "spread_in_decades": 0.8}]}]}, "states": {"about": "All of these are r²SCAN+rVV10's, unless a key names another method. An atom's number is its place in the cell, and a bonded neighbour is any atom within about 1.3 times the sum of the covalent radii, which at a saddle can be a mere contact. Energies count from the surface before the step, with any arriving gas far away. An imaginary wavenumber is from DFT's curvature along a direction that the optimiser's model gave, so its size is a lower limit. Stiff vibrations are the harmonic ones above 1300 cm⁻¹, of the atoms around the reacting bonds alone. Atoms' moments are Hirshfeld's. A slab's gap and edges are those of the whole thin slab at its k-points, surface states and underside included, so they aren't the material's own. Those points omit Γ, so they can overstate even the slab's gap, and serve only to compare states. The dipole is the whole cell's, and is positive where its positive end is on top.", "in_order": [{"state": "the surface before the step", "is": "a minimum", "energy_eV": 0.0, "lengths_Å": {"H121–C1": 3.08, "B119–H121": 1.2}, "stiff_vibrations_per_cm": [2504, 2553], "bonded_neighbours_Å": {"C1": "Si16 1.84, Si13 1.84, Si23 1.84", "B119": "H121 1.20, H120 1.20, C6 1.53", "H121": "B119 1.20"}, "bader_charges_e": {"C1": -2.31, "B119": 1.96, "H121": -0.66}, "moments_muB": {"cell": 1.0, "C1": 0.59}, "gap_eV": {"r²SCAN+rVV10": 1.36, "HSE06-D3(BJ)": 2.01}, "band_edges_from_the_vacuum_eV": {"r²SCAN+rVV10": {"highest_filled": -4.63, "lowest_empty": -3.26}, "HSE06-D3(BJ)": {"highest_filled": -4.98, "lowest_empty": -2.97}}, "dipole_e_Å": 0.87}, {"state": "the path's start", "is": "a minimum", "energy_eV": -0.02, "lengths_Å": {"H121–C1": 3.56, "B119–H121": 1.2}}, {"state": "the saddle", "is": "a saddle", "energy_eV": 1.12, "lengths_Å": {"H121–C1": 1.47, "B119–H121": 1.56}, "angles_deg": {"B119–H121–C1": 135}, "imaginary_wavenumber_per_cm": 1629, "stiff_vibrations_per_cm": [1328, 2579], "bonded_neighbours_Å": {"C1": "Si16 1.84, Si13 1.85, Si23 1.87", "B119": "H120 1.20, C6 1.50, Si16 2.46", "H121": "none"}, "bader_charges_e": {"C1": -2.36, "B119": 1.51, "H121": -0.05}, "moments_muB": {"cell": 1.0, "B119": 0.32, "C1": 0.31}, "gap_eV": {"r²SCAN+rVV10": 1.53, "HSE06-D3(BJ)": 2.11}, "dipole_e_Å": 0.94}, {"state": "the path's end", "is": "a minimum", "energy_eV": -0.03, "lengths_Å": {"H121–C1": 1.1, "B119–H121": 3.06}, "stiff_vibrations_per_cm": [2562, 2993], "bonded_neighbours_Å": {"C1": "H121 1.10, Si16 1.87, Si13 1.87, Si23 1.87", "B119": "H120 1.20, C6 1.50", "H121": "C1 1.10"}, "bader_charges_e": {"C1": -2.2, "B119": 1.35, "H121": 0.01}, "moments_muB": {"cell": 1.0, "B119": 0.67}, "gap_eV": {"r²SCAN+rVV10": 1.76, "HSE06-D3(BJ)": 2.46}, "dipole_e_Å": 0.86}]}, "structures": {"about": "Positions in Å of the reacting groups and the atoms that hold them, with the vacuum along +z. The slab is periodic in its plane, so two bonded atoms may be printed a cell apart. The minima and saddles are r²SCAN+rVV10's.", "the path's start": "C1 3.55 0.00 15.49; C6 3.54 3.09 15.70; Si13 1.76 0.00 15.05; Si16 4.45 1.55 15.06; Si23 4.45 -1.55 15.05; B119 3.60 2.99 17.22; H120 4.55 3.36 17.85; H121 2.70 2.52 17.87", "the saddle": "C1 3.54 0.05 15.62; C6 3.56 3.03 15.69; Si13 1.78 0.00 15.05; Si16 4.45 1.51 14.94; Si23 4.43 -1.51 15.11; B119 3.62 2.44 17.07; H120 3.94 2.84 18.15; H121 3.48 0.91 16.81", "the path's end": "C1 3.55 0.00 15.64; C6 3.55 3.09 15.69; Si13 1.77 0.00 15.05; Si16 4.44 1.53 15.05; Si23 4.44 -1.54 15.05; B119 3.58 3.03 17.19; H120 4.36 3.47 17.99; H121 3.54 0.00 16.74"}, "run_times": ["relaxations with the learned potential PET-MAD and D3(BJ) (121 atoms): 49 s on 8 vCPUs (AMD EPYC).", "search for the step's paths with the learned potential PET-MAD and D3(BJ) (121 atoms): 776 s on 16 vCPUs (AMD EPYC).", "r²SCAN+rVV10 relaxation in our DFT code, with the learned potential PET-MAD choosing the steps (121 atoms): 280 s on 16 vCPUs (Intel Xeon).", "r²SCAN+rVV10 single point in our DFT code, with a search for lower electronic states, 4 runs (121 atoms): 73 to 133 s each on 16 vCPUs (AMD EPYC, Intel Xeon).", "r²SCAN+rVV10 search for saddles and their ends in our DFT code, with the learned potential PET-MAD choosing the steps (121 atoms): 1,713 s on 16 vCPUs (Intel Xeon).", "rev-vdW-DF2 single point in our DFT code, with a search for lower electronic states (121 atoms): 155 s on 16 vCPUs (Intel Xeon).", "RPBE single point in our DFT code, with a search for lower electronic states (121 atoms): 89 s on 16 vCPUs (AMD EPYC).", "HSE06-D3(BJ) single point in our DFT code, with a search for lower electronic states (121 atoms): 16 s on one H100.", "ωB97M-V single point in our DFT code, with a search for lower electronic states (121 atoms): 38 s on one H100.", "rev-vdW-DF2 single points on 2 structures in our DFT code, with a search for lower electronic states (121 atoms): 680 s on 16 vCPUs (Intel Xeon).", "RPBE single points on 2 structures in our DFT code, with a search for lower electronic states (121 atoms): 125 s on 16 vCPUs (AMD EPYC).", "HSE06-D3(BJ) single points on 2 structures in our DFT code, with a search for lower electronic states (121 atoms): 45 s on one H100.", "ωB97M-V single points on 2 structures in our DFT code, with a search for lower electronic states (121 atoms): 91 s on one H100.", "r²SCAN+rVV10 force constants by finite differences in our DFT code, 3 runs (121 atoms): 729 to 1,378 s each on 16 vCPUs (AMD EPYC, Intel Xeon, Intel Xeon 6975P-C).", "single points of a molecule or a capped cluster in HSE06-D3(BJ), ωB97M-V, r²SCAN+rVV10, in a triple-zeta basis, in our DFT code, 3 runs (24 atoms): 37 to 94 s each on 8 vCPUs (AMD EPYC 9755).", "CCSD(T) of a molecule or a capped cluster in a triple-zeta basis, with MP2 in a quadruple-zeta one, in our DFT code, 3 runs (24 atoms): 1,040 to 1,988 s each on 16 vCPUs (AMD EPYC, Intel Xeon)."]}